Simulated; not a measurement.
{"formula": "Cs2EuSnCl6", "space_group": "Fm-3m", "property": "Mössbauer parameters", "of": {"nucleus": "151Eu"}, "method": {"name": "r²SCAN+rVV10", "program": "dft", "known_error": "In our tests its isomer shifts missed 26 measured ones by 1.3 mm/s on average, of a range of 14."}, "notes": ["The parameters are for atoms at rest. Velocities are for the γ ray of 21.54 keV.", "The isomer shift is against EuF₃, from the density at the nucleus by a straight line that is fitted to the measured shifts of 26 sites. It spreads the shifts of Eu(II) about half as widely again as they are measured. For Eu(III) it has held only in oxides and a fluoride. Beside Cl and Br, r²SCAN left that ion partly divalent, and its shift 4 mm/s too low.", "The values leave out spin–orbit coupling.", "The remaining notes are on the crystal's structure and ground state.", "r²SCAN can make the volume of a compound of divalent Eu 5% too small.", "r²SCAN puts europium's filled 4f states too high, so the real gap may be much wider than r²SCAN's.", "With spin–orbit coupling a gap in r²SCAN+rVV10 is usually too narrow, so it needn't be nearer the real one than the gap without.", "r²SCAN+rVV10 can choose the wrong magnetic order, or give one to a crystal that really has none."], "values": {"sites": {"Eu": {"isomer_shift_mm_per_s": -12.7, "quadrupole_coupling_mm_per_s": 0}}}, "structure": {"cell": {"a": 11.136}, "sites": [["Cs", "8c", 0.25, 0.25, 0.25], ["Eu", "4a", 0, 0, 0], ["Sn", "4b", 0.5, 0.5, 0.5], ["Cl", "24e", 0.2501, 0, 0]], "relaxed_in": "r²SCAN+rVV10", "starting_structure": "a calculated one from the Alexandria database"}, "ground_state": {"method": "r²SCAN+rVV10", "program": "dft", "energy_above_hull_meV_per_atom": 48, "magnetic_order": "ferromagnetic"}, "notes_on_the_results": {"notes": ["No hyperfine field is given, since in our tests at Eu and Gd its contact part was 3 to 8 times the whole measured field.", "The remaining notes are on the crystal's structure and ground state.", "The spins lie 7.9 Å or more apart and hardly couple, so they would be paramagnetic at all but the lowest temperatures."]}, "run_times": {"this_property": ["r²SCAN+rVV10 single point with electric field gradients (10 atoms, 128 k-points, spin-polarised): 94 s on 4 vCPUs (Intel Xeon)."]}}